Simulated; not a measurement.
{"formula": "VCo4Ge2", "space_group": "R-3m", "property": "magnetic moments under pressure", "method": {"name": "r²SCAN, from cells of slightly less and more volume with the shape and atoms relaxed, at 0 K", "program": "dft", "known_error": "In our tests of r²SCAN on three strongly magnetic metals, the net moment's fall with pressure was within 12% of the measured one in two of them, but three times too small in YFe₂, and in 29 crystals whose d ln m/d ln V was 1 or more, another meta-GGA found no magnetic order in half, and typically differed by a factor of two in the rest."}, "notes": ["The remaining notes are on the crystal's structure and ground state.", "r²SCAN puts the magnetic metals Cr, Fe and Co too low in energy beside many of their compounds, so one that has been made can seem unstable, most of all where that element is among its competing phases.", "r²SCAN can give a metal moments that are too large, or that the real one lacks, and can choose the wrong order."], "caution": "The crystal's structure or ground state is in some doubt; see the notes after the results.", "structure": {"cell": {"a": 3.953, "c": 19.358}, "sites": [["V", "3a", 0, 0, 0], ["Co", "6c", 0, 0, 0.1233], ["Co", "6c", 0, 0, 0.3726], ["Ge", "6c", 0, 0, 0.2448]], "relaxed_in": "r²SCAN", "starting_structure": "a calculated one from the Alexandria database"}, "values": {"log_moment_slope_with_log_volume": 3.38, "hydrostatic_bulk_modulus_GPa": 165}, "ground_state": {"method": "r²SCAN", "program": "dft", "energy_above_hull_meV_per_atom": 143, "magnetic_order": "antiferromagnetic"}, "notes_on_the_results": {"notes": ["With 2% less and more volume (steps of 0.02 in ln V), and the shape and atoms relaxed, in the same magnetic order, the pressure changes by +3.49 and −3.09 GPa, which is a bulk modulus of 165 GPa. Each 1% of volume changes a by 0.31% and c by 0.37%.", "The integral of the spin density's size, which is 0.61 μB per atom, changes by −6.60% when squeezed and by +6.91% when stretched, so d ln m/d ln V is 3.38.", "The remaining notes are on the crystal's structure and ground state.", "In its magnetic order, a distortion strains the crystal by up to 2.7% and shifts atoms by up to 0.03 Å, which is averaged out in the structure that is given."]}, "run_times": {"this_property": ["r²SCAN relaxation in a fixed cell, 7 runs (14 atoms, 504 k-points, spin-polarised): from 84 s (2 steps) to 4.0 min (4 steps) on 16 vCPUs (Intel Xeon), summing to 15 min."]}}